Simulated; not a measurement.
{"series": "Scattering at one chosen face of each conductor, with three quarters of a further layer, on random sites", "what_changes": "the conductor, and with it the face", "about": "These values are gathered from the members' own records, and the series may have further members that aren't given here. A pair of members is compared in the methods that have both. The methods disagree on it if two put it in opposite orders, each by more than any stated margin, and it's otherwise too close to tell if one is within that margin. Signs are counted likewise. A percentage is null where the mean size is within the margin. Agreement between methods doesn't show that they're right.", "quantities": [{"quantity": "drift_lost", "methods_and_checks": ["Plane-wave PAW DFT in the DFT code gave the probabilities with which the face reflects each Bloch state at the Fermi level of a half-infinite crystal into each other one. Boltzmann's equation then gave what that costs a current along the face, with the crystal's own band velocities and one mean free path for all states. Nothing is fitted. Structures were relaxed in r²SCAN (with rVV10 under a sheet), in cells about 1 nm wide, but for steps and ordered layers. A learned potential first relaxed any defects and roughness, and annealed or melted any cover that was laid at random, which may have ordered. All methods share those structures. Faces and their endings were chosen by their geometry, and not by their energies. drift_lost is 0 for a face that keeps every electron's velocity along it, and 1 for a diffuse one, and it passes 1 where electrons are turned back. One minus it is the specularity that gives a thick film the same resistivity under Fuchs' boundary condition on this crystal's own Fermi surface. That isn't the one that the free-electron formula would fit, nor the share that keeps its wavevector. The added resistivity times the thickness is for one such face on a film that is much thicker than the mean free path, and doesn't depend on that path. Both are means over the current's directions in the face, unless one is named. A point defect's cross-section is the rise in drift_lost over the flat bare face's, times the area for each defect. The atoms are frozen. Left out are roughness on scales beyond the cell, any conduction by surface states or by a covering layer itself, collisions while an electron lingers at the face, and a thin film's own quantised bands. This method missed its lab check. The main method differed from 14 measured rises in resistivity of thin single-crystal films, of 6 elemental metals, by a factor of 1.8 on average (all too low), with a guessed roughness or cover and the other face diffuse. In the one magnet it was over fourfold too low. It differed from 12 measured effects of covering or roughening a face by a factor of 2.0 on average, and on differences between one metal's covers did hardly better than predicting none. Nearly all of those measurements are from one laboratory. No compound has a firm check. Earlier calculations of scattering at faces missed too. For adsorbates in eight small cells, a cutoff of 570 eV, a thicker slab and a denser self-consistent mesh each moved drift_lost by at most 1.5%, four times the summed k-points by at most 3% (but one bare face's by 7%), and a deeper and finer relaxation by at most 6%. Cells 1.5 times as wide moved it by at most 3% for four rough faces and by +13% for an oxidised one, and raised four lone adsorbates' cross-sections by 0 to 23%. A smearing of 0.2 eV can itself change a face's reflections. Quantum wave packets, in tight-binding models fitted to DFT, were run on wide unrelaxed films 4 to 10 nm thick, with a lifetime of 15 fs. Their rise over the bulk's resistivity was the following multiple of this model's for the same finite film: 1.07 to 1.4 for rough Cu(111) and Cu(100), 1.4 to 1.6 for rough Rh(111), 1.6 to 2.4 for rough Mo(100), 0.8 to 0.9 for flat Cu(111), 1.2 to 1.3 for flat Rh(111), and 1.6 to 1.9 for flat Mo(100). On flat Cu(100) they gave a rise of 2 to 4%, where this model gives under 0.5%."], "members": [{"member": "Cu(111)", "note": "A whole layer of the conductor is 2.06 Å thick.", "r²SCAN": 0.496, "PBEsol": 0.494, "LAK": 0.507}, {"member": "Al(111)", "note": "A whole layer of the conductor is 2.31 Å thick.", "r²SCAN": 0.889, "PBEsol": 0.878, "LAK": 0.898}, {"member": "Co(0001)"}, {"member": "CoAl(110)"}, {"member": "CoSi2(111), ending in Si that lies 0.77 Å above the next layer, of Co", "note": "A whole layer of the conductor is 3.07 Å thick.", "r²SCAN": 0.78, "PBEsol": 0.791, "LAK": 0.772}, {"member": "CuAl2(110), ending in Al that lies 1.35 Å above the next layer, of Al (cut 1)", "note": "A whole layer of the conductor is 4.24 Å thick.", "r²SCAN": 0.873, "PBEsol": 0.868, "LAK": 0.872}, {"member": "Ir(111)", "note": "A whole layer of the conductor is 2.22 Å thick.", "r²SCAN": 0.838, "PBEsol": 0.833, "LAK": 0.845, "PBEsol+SOC": 0.826}, {"member": "IrAl(110)", "note": "A whole layer of the conductor is 2.12 Å thick. Its own record has a doubt."}, {"member": "Mo(110)", "note": "A whole layer of the conductor is 2.23 Å thick. Its two samples' drift_lost differs by 0.06.", "r²SCAN": 0.672, "PBEsol": 0.692, "LAK": 0.669}, {"member": "NiAl(110)", "note": "A whole layer of the conductor is 2.02 Å thick.", "r²SCAN": 0.755, "PBEsol": 0.737, "LAK": 0.754}, {"member": "NiSi(010)", "note": "A whole layer of the conductor is 1.67 Å thick.", "r²SCAN": 0.887, "PBEsol": 0.883, "LAK": 0.885}, {"member": "NiSi2(111), ending in Si that lies 0.78 Å above the next layer, of Ni", "note": "A whole layer of the conductor is 3.11 Å thick.", "r²SCAN": 0.726, "PBEsol": 0.725, "LAK": 0.74}, {"member": "Rh(111)", "note": "A whole layer of the conductor is 2.19 Å thick.", "r²SCAN": 0.877, "PBEsol": 0.871, "LAK": 0.902}, {"member": "RhAl(110)", "note": "A whole layer of the conductor is 2.11 Å thick. Its own record has a doubt."}, {"member": "Ru(0001)", "note": "A whole layer of the conductor is 2.13 Å thick.", "r²SCAN": 0.736, "PBEsol": 0.741, "LAK": 0.727}, {"member": "RuAl(110)", "note": "A whole layer of the conductor is 2.11 Å thick. Its two samples' drift_lost differs by 0.07.", "r²SCAN": 0.804, "PBEsol": 0.806, "LAK": 0.819}, {"member": "TiSi2(001)", "note": "A whole layer of the conductor is 2.13 Å thick. In this cell the flat bare face is reconstructed, with its outermost atoms 0.16 Å rms off the crystal's period. It may differ in another cell or when warm.", "r²SCAN": 0.804, "PBEsol": 0.802, "LAK": 0.809}, {"member": "W(110)", "note": "A whole layer of the conductor is 2.24 Å thick.", "r²SCAN": 0.622, "PBEsol": 0.643, "LAK": 0.632, "PBEsol+SOC": 0.658}]}, {"quantity": "one face's added resistivity times the film's thickness, in µΩ cm nm", "methods_and_checks": ["Plane-wave PAW DFT in the DFT code gave the probabilities with which the face reflects each Bloch state at the Fermi level of a half-infinite crystal into each other one. Boltzmann's equation then gave what that costs a current along the face, with the crystal's own band velocities and one mean free path for all states. Nothing is fitted. Structures were relaxed in r²SCAN (with rVV10 under a sheet), in cells about 1 nm wide, but for steps and ordered layers. A learned potential first relaxed any defects and roughness, and annealed or melted any cover that was laid at random, which may have ordered. All methods share those structures. Faces and their endings were chosen by their geometry, and not by their energies. drift_lost is 0 for a face that keeps every electron's velocity along it, and 1 for a diffuse one, and it passes 1 where electrons are turned back. One minus it is the specularity that gives a thick film the same resistivity under Fuchs' boundary condition on this crystal's own Fermi surface. That isn't the one that the free-electron formula would fit, nor the share that keeps its wavevector. The added resistivity times the thickness is for one such face on a film that is much thicker than the mean free path, and doesn't depend on that path. Both are means over the current's directions in the face, unless one is named. A point defect's cross-section is the rise in drift_lost over the flat bare face's, times the area for each defect. The atoms are frozen. Left out are roughness on scales beyond the cell, any conduction by surface states or by a covering layer itself, collisions while an electron lingers at the face, and a thin film's own quantised bands. This method missed its lab check. The main method differed from 14 measured rises in resistivity of thin single-crystal films, of 6 elemental metals, by a factor of 1.8 on average (all too low), with a guessed roughness or cover and the other face diffuse. In the one magnet it was over fourfold too low. It differed from 12 measured effects of covering or roughening a face by a factor of 2.0 on average, and on differences between one metal's covers did hardly better than predicting none. Nearly all of those measurements are from one laboratory. No compound has a firm check. Earlier calculations of scattering at faces missed too. For adsorbates in eight small cells, a cutoff of 570 eV, a thicker slab and a denser self-consistent mesh each moved drift_lost by at most 1.5%, four times the summed k-points by at most 3% (but one bare face's by 7%), and a deeper and finer relaxation by at most 6%. Cells 1.5 times as wide moved it by at most 3% for four rough faces and by +13% for an oxidised one, and raised four lone adsorbates' cross-sections by 0 to 23%. A smearing of 0.2 eV can itself change a face's reflections. Quantum wave packets, in tight-binding models fitted to DFT, were run on wide unrelaxed films 4 to 10 nm thick, with a lifetime of 15 fs. Their rise over the bulk's resistivity was the following multiple of this model's for the same finite film: 1.07 to 1.4 for rough Cu(111) and Cu(100), 1.4 to 1.6 for rough Rh(111), 1.6 to 2.4 for rough Mo(100), 0.8 to 0.9 for flat Cu(111), 1.2 to 1.3 for flat Rh(111), and 1.6 to 1.9 for flat Mo(100). On flat Cu(100) they gave a rise of 2 to 4%, where this model gives under 0.5%."], "members": [{"member": "Cu(111)", "note": "A whole layer of the conductor is 2.06 Å thick.", "r²SCAN": 5.78, "PBEsol": 5.7, "LAK": 5.95}, {"member": "Al(111)", "note": "A whole layer of the conductor is 2.31 Å thick.", "r²SCAN": 8.42, "PBEsol": 7.84, "LAK": 8.68}, {"member": "Co(0001)"}, {"member": "CoAl(110)"}, {"member": "CoSi2(111), ending in Si that lies 0.77 Å above the next layer, of Co", "note": "A whole layer of the conductor is 3.07 Å thick.", "r²SCAN": 14.73, "PBEsol": 14.69, "LAK": 14.71}, {"member": "CuAl2(110), ending in Al that lies 1.35 Å above the next layer, of Al (cut 1)", "note": "A whole layer of the conductor is 4.24 Å thick.", "r²SCAN": 11.44, "PBEsol": 10.84, "LAK": 11.72}, {"member": "Ir(111)", "note": "A whole layer of the conductor is 2.22 Å thick.", "r²SCAN": 4.91, "PBEsol": 4.89, "LAK": 5.0, "PBEsol+SOC": 5.15}, {"member": "IrAl(110)", "note": "A whole layer of the conductor is 2.12 Å thick. Its own record has a doubt."}, {"member": "Mo(110)", "note": "A whole layer of the conductor is 2.23 Å thick. Its two samples' drift_lost differs by 0.06.", "r²SCAN": 7.09, "PBEsol": 7.1, "LAK": 7.28}, {"member": "NiAl(110)", "note": "A whole layer of the conductor is 2.02 Å thick.", "r²SCAN": 10.45, "PBEsol": 10.15, "LAK": 10.49}, {"member": "NiSi(010)", "note": "A whole layer of the conductor is 1.67 Å thick.", "r²SCAN": 19.23, "PBEsol": 19.2, "LAK": 19.26}, {"member": "NiSi2(111), ending in Si that lies 0.78 Å above the next layer, of Ni", "note": "A whole layer of the conductor is 3.11 Å thick.", "r²SCAN": 22.0, "PBEsol": 20.55, "LAK": 23.2}, {"member": "Rh(111)", "note": "A whole layer of the conductor is 2.19 Å thick.", "r²SCAN": 4.55, "PBEsol": 4.55, "LAK": 4.67}, {"member": "RhAl(110)", "note": "A whole layer of the conductor is 2.11 Å thick. Its own record has a doubt."}, {"member": "Ru(0001)", "note": "A whole layer of the conductor is 2.13 Å thick.", "r²SCAN": 5.27, "PBEsol": 5.33, "LAK": 5.21}, {"member": "RuAl(110)", "note": "A whole layer of the conductor is 2.11 Å thick. Its two samples' drift_lost differs by 0.07.", "r²SCAN": 8.77, "PBEsol": 8.76, "LAK": 8.97}, {"member": "TiSi2(001)", "note": "A whole layer of the conductor is 2.13 Å thick. In this cell the flat bare face is reconstructed, with its outermost atoms 0.16 Å rms off the crystal's period. It may differ in another cell or when warm.", "r²SCAN": 13.2, "PBEsol": 13.24, "LAK": 13.24}, {"member": "W(110)", "note": "A whole layer of the conductor is 2.24 Å thick.", "r²SCAN": 9.04, "PBEsol": 8.63, "LAK": 10.32, "PBEsol+SOC": 10.37}]}]}